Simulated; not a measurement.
{"series": "A free film of polar orthorhombic (Pmn2₁) HfO2 with (011) faces, 5 layers of cations thick, at its crystal's own lattice, with both faces ended alike", "what_changes": "the ending", "about": "These values are gathered from the members' own records, and the series may have further members that aren't given here. A pair of members is compared in the methods that have both. The methods disagree on it if two put it in opposite orders, each by more than any stated margin, and it's otherwise too close to tell if one is within that margin. Signs are counted likewise. A percentage is null where the mean size is within the margin. Agreement between methods doesn't show that they're right.", "quantities": [{"quantity": "the film's gap, in eV", "methods_and_checks": [{"for": ["bare"], "about": "Single points, in VASP unless another code is named, on r²SCAN+rVV10 structures that the learned potential PET-MAD searched, at 0 K with static nuclei. One-shot HSE06 is HSE06's energy and levels on r²SCAN+rVV10's orbitals, without self-consistency. The crystals' ionisation energies in HSE06, one-shot or self-consistent, against 9 from photoemission on oxides and GaN: 7% off on average (our mark is 10%), and 3 are too large in size; the changes between them are 71% off (mark 50%), and 24 of 27 go the right way. This missed our marks. A search with twice the effort, from another seed, found a lower form, by over 0.02 J/m², in 0 of 40 bare films that keep their phase. The largest gain was 0.00 J/m², or 0% of their mean surface energy. The records give the forms so found, but a film with no such start may have missed as much. One-shot gaps are wider than self-consistent ones by 10% in TiO2, 32% in CeO2, and within 5% of them in our other compounds that had both."}, {"for": ["2 × (H2O taken up) on each face", "4 × (H2O taken up) on each face", "1 × (HF taken up) on each face", "2 × (O replaced by NH) on each face"], "about": "Single points, in VASP unless another code is named, on r²SCAN+rVV10 structures that the learned potential PET-MAD searched, at 0 K with static nuclei. One-shot HSE06 is HSE06's energy and levels on r²SCAN+rVV10's orbitals, without self-consistency. The crystals' ionisation energies in HSE06, one-shot or self-consistent, against 9 from photoemission on oxides and GaN: 7% off on average (our mark is 10%), and 3 are too large in size; the changes between them are 71% off (mark 50%), and 24 of 27 go the right way. This missed our marks. A search with twice the effort, from another seed, found a lower form, by over 0.02 J/m², in 3 of 34 films with an ending or moved ions that keep their phase. The largest gain was 0.09 J/m², or 8% of their mean surface energy. The records give the forms so found, but a film with no such start may have missed as much. With hydrogen on the faces, the levels depend on which of several nearly tied arrangements is lowest. In 33 of our first 94 watered films with several forms, those within 0.1 eV of each other differed by over 0.5 eV in the vacuum's step, and by up to 1.9 eV, or 30% of an ionisation energy. One-shot gaps are wider than self-consistent ones by 10% in TiO2, 32% in CeO2, and within 5% of them in our other compounds that had both."}, {"for": ["2 × (O replaced by 2 F) on each face"], "about": "Single points, in VASP unless another code is named, on r²SCAN+rVV10 structures that the learned potential PET-MAD searched, at 0 K with static nuclei. One-shot HSE06 is HSE06's energy and levels on r²SCAN+rVV10's orbitals, without self-consistency. The crystals' ionisation energies in HSE06, one-shot or self-consistent, against 9 from photoemission on oxides and GaN: 7% off on average (our mark is 10%), and 3 are too large in size; the changes between them are 71% off (mark 50%), and 24 of 27 go the right way. This missed our marks. A search with twice the effort, from another seed, found a lower form, by over 0.02 J/m², in 3 of 34 films with an ending or moved ions that keep their phase. The largest gain was 0.09 J/m², or 8% of their mean surface energy. The records give the forms so found, but a film with no such start may have missed as much. One-shot gaps are wider than self-consistent ones by 10% in TiO2, 32% in CeO2, and within 5% of them in our other compounds that had both."}], "members": [{"member": "bare", "note": "It has left its phase, as it was cut, and its middle fits the monoclinic (P2₁/c) crystal.", "r²SCAN+rVV10": 4.25, "one-shot HSE06": 5.47}, {"member": "2 × (H2O taken up) on each face", "note": "It has left its phase, as it was cut, and its middle fits the monoclinic (P2₁/c) crystal.", "r²SCAN+rVV10": 4.74, "one-shot HSE06": 5.95}, {"member": "4 × (H2O taken up) on each face", "note": "It has left its phase, as it was cut, and its middle fits the monoclinic (P2₁/c) crystal. Some of its molecules are on no cation, and its levels depend on how those are turned, so they aren't compared."}, {"member": "1 × (HF taken up) on each face", "note": "It has left its phase, as it was cut, and its middle fits the monoclinic (P2₁/c) crystal.", "r²SCAN+rVV10": 4.72, "one-shot HSE06": 5.97}, {"member": "2 × (O replaced by 2 F) on each face", "note": "A film that we count as having left this phase is 0.50 J/m² lower in r²SCAN+rVV10. Its faces have over 11 μC/cm² of uncancelled charge. Any faces with which it leaves its phase are passed over, so its faces needn't be those that it has at other thicknesses. It may be partway to the tetragonal (P4₂/nmc) phase, whose crystal, turned and evenly strained, fits its middle better than its own does: the atoms are a root-mean-square 0.21 Å off, against 0.25.", "r²SCAN+rVV10": 3.94, "one-shot HSE06": 5.2}, {"member": "2 × (O replaced by NH) on each face", "note": "A film that we count as having left this phase is 0.76 J/m² lower in r²SCAN+rVV10. Its faces have over 11 μC/cm² of uncancelled charge. Any faces with which it leaves its phase are passed over, so its faces needn't be those that it has at other thicknesses. It may be partway to the tetragonal (P4₂/nmc) phase, whose crystal, turned and evenly strained, fits its middle better than its own does: the atoms are a root-mean-square 0.22 Å off, against 0.28.", "r²SCAN+rVV10": 1.99, "one-shot HSE06": 2.86}], "agreement": {"margin": 0.05, "one-shot HSE06 against r²SCAN+rVV10": {"on_each_member's_sign": {"agree": 5, "disagree": 0}, "on_each_pair's_order": {"agree": 9, "disagree": 0, "too_close_to_tell": 1}, "mean_difference": 1.16, "mean_absolute_difference_as_percent_of_the_mean_size": 29.6, "mean_absolute_difference_in_changes_between_members_as_percent_of_their_mean_size": 13.1}}}, {"quantity": "the vacuum's level beside the polarisation's negative face, over that beside its positive one, in eV", "methods_and_checks": [{"for": ["bare"], "about": "Single points, in VASP unless another code is named, on r²SCAN+rVV10 structures that the learned potential PET-MAD searched, at 0 K with static nuclei. One-shot HSE06 is HSE06's energy and levels on r²SCAN+rVV10's orbitals, without self-consistency. It hasn't been checked against measurements. A search with twice the effort, from another seed, found a lower form, by over 0.02 J/m², in 0 of 40 bare films that keep their phase. The largest gain was 0.00 J/m², or 0% of their mean surface energy. The records give the forms so found, but a film with no such start may have missed as much."}, {"for": ["2 × (H2O taken up) on each face", "1 × (HF taken up) on each face", "2 × (O replaced by NH) on each face"], "about": "Single points, in VASP unless another code is named, on r²SCAN+rVV10 structures that the learned potential PET-MAD searched, at 0 K with static nuclei. One-shot HSE06 is HSE06's energy and levels on r²SCAN+rVV10's orbitals, without self-consistency. It hasn't been checked against measurements. A search with twice the effort, from another seed, found a lower form, by over 0.02 J/m², in 3 of 34 films with an ending or moved ions that keep their phase. The largest gain was 0.09 J/m², or 8% of their mean surface energy. The records give the forms so found, but a film with no such start may have missed as much. With hydrogen on the faces, the levels depend on which of several nearly tied arrangements is lowest. In 33 of our first 94 watered films with several forms, those within 0.1 eV of each other differed by over 0.5 eV in the vacuum's step, and by up to 1.9 eV, or 30% of an ionisation energy."}, {"for": ["2 × (O replaced by 2 F) on each face"], "about": "Single points, in VASP unless another code is named, on r²SCAN+rVV10 structures that the learned potential PET-MAD searched, at 0 K with static nuclei. One-shot HSE06 is HSE06's energy and levels on r²SCAN+rVV10's orbitals, without self-consistency. It hasn't been checked against measurements. A search with twice the effort, from another seed, found a lower form, by over 0.02 J/m², in 3 of 34 films with an ending or moved ions that keep their phase. The largest gain was 0.09 J/m², or 8% of their mean surface energy. The records give the forms so found, but a film with no such start may have missed as much."}], "members": [{"member": "bare", "note": "It has left its phase, as it was cut, and its middle fits the monoclinic (P2₁/c) crystal.", "r²SCAN+rVV10": 0.0, "r²SCAN": 0.0, "PBEsol": 0.0, "LDA": 0.0}, {"member": "2 × (H2O taken up) on each face", "note": "It has left its phase, as it was cut, and its middle fits the monoclinic (P2₁/c) crystal.", "r²SCAN+rVV10": 0.27, "r²SCAN": 0.27, "PBEsol": 0.27, "LDA": 0.28}, {"member": "1 × (HF taken up) on each face", "note": "It has left its phase, as it was cut, and its middle fits the monoclinic (P2₁/c) crystal.", "r²SCAN+rVV10": 0.13, "r²SCAN": 0.13, "PBEsol": 0.09, "LDA": 0.07}, {"member": "2 × (O replaced by 2 F) on each face", "note": "A film that we count as having left this phase is 0.50 J/m² lower in r²SCAN+rVV10. Its faces have over 11 μC/cm² of uncancelled charge. Any faces with which it leaves its phase are passed over, so its faces needn't be those that it has at other thicknesses. It may be partway to the tetragonal (P4₂/nmc) phase, whose crystal, turned and evenly strained, fits its middle better than its own does: the atoms are a root-mean-square 0.21 Å off, against 0.25.", "r²SCAN+rVV10": 1.85, "r²SCAN": 1.86, "PBEsol": 1.69, "LDA": 1.68}, {"member": "2 × (O replaced by NH) on each face", "note": "A film that we count as having left this phase is 0.76 J/m² lower in r²SCAN+rVV10. Its faces have over 11 μC/cm² of uncancelled charge. Any faces with which it leaves its phase are passed over, so its faces needn't be those that it has at other thicknesses. It may be partway to the tetragonal (P4₂/nmc) phase, whose crystal, turned and evenly strained, fits its middle better than its own does: the atoms are a root-mean-square 0.22 Å off, against 0.28.", "r²SCAN+rVV10": 2.17, "r²SCAN": 2.17, "PBEsol": 1.96, "LDA": 1.95}], "agreement": {"margin": 0.05, "all methods": {"on_each_member's_sign": {"agree": 4, "disagree": 0, "too_close_to_tell": 1}, "on_each_pair's_order": {"agree": 10, "disagree": 0}}, "r²SCAN against r²SCAN+rVV10": {"on_each_member's_sign": {"agree": 4, "disagree": 0, "too_close_to_tell": 1}, "on_each_pair's_order": {"agree": 10, "disagree": 0}, "mean_difference": 0.002, "mean_absolute_difference_as_percent_of_the_mean_size": 0.2, "mean_absolute_difference_in_changes_between_members_as_percent_of_their_mean_size": 0.3}, "PBEsol against r²SCAN+rVV10": {"on_each_member's_sign": {"agree": 4, "disagree": 0, "too_close_to_tell": 1}, "on_each_pair's_order": {"agree": 10, "disagree": 0}, "mean_difference": -0.082, "mean_absolute_difference_as_percent_of_the_mean_size": 9.3, "mean_absolute_difference_in_changes_between_members_as_percent_of_their_mean_size": 9.6}, "LDA against r²SCAN+rVV10": {"on_each_member's_sign": {"agree": 4, "disagree": 0, "too_close_to_tell": 1}, "on_each_pair's_order": {"agree": 10, "disagree": 0}, "mean_difference": -0.088, "mean_absolute_difference_as_percent_of_the_mean_size": 10.4, "mean_absolute_difference_in_changes_between_members_as_percent_of_their_mean_size": 10.4}}}, {"quantity": "the polar shift in the film's middle, as a percentage of the crystal's", "methods_and_checks": [{"for": ["bare"], "about": "Single points, in VASP unless another code is named, on r²SCAN+rVV10 structures that the learned potential PET-MAD searched, at 0 K with static nuclei. One-shot HSE06 is HSE06's energy and levels on r²SCAN+rVV10's orbitals, without self-consistency. It hasn't been checked against measurements. A search with twice the effort, from another seed, found a lower form, by over 0.02 J/m², in 0 of 40 bare films that keep their phase. The largest gain was 0.00 J/m², or 0% of their mean surface energy. The records give the forms so found, but a film with no such start may have missed as much."}, {"for": ["2 × (H2O taken up) on each face", "4 × (H2O taken up) on each face", "1 × (HF taken up) on each face", "2 × (O replaced by NH) on each face"], "about": "Single points, in VASP unless another code is named, on r²SCAN+rVV10 structures that the learned potential PET-MAD searched, at 0 K with static nuclei. One-shot HSE06 is HSE06's energy and levels on r²SCAN+rVV10's orbitals, without self-consistency. It hasn't been checked against measurements. A search with twice the effort, from another seed, found a lower form, by over 0.02 J/m², in 3 of 34 films with an ending or moved ions that keep their phase. The largest gain was 0.09 J/m², or 8% of their mean surface energy. The records give the forms so found, but a film with no such start may have missed as much. With hydrogen on the faces, the levels depend on which of several nearly tied arrangements is lowest. In 33 of our first 94 watered films with several forms, those within 0.1 eV of each other differed by over 0.5 eV in the vacuum's step, and by up to 1.9 eV, or 30% of an ionisation energy."}, {"for": ["2 × (O replaced by 2 F) on each face"], "about": "Single points, in VASP unless another code is named, on r²SCAN+rVV10 structures that the learned potential PET-MAD searched, at 0 K with static nuclei. One-shot HSE06 is HSE06's energy and levels on r²SCAN+rVV10's orbitals, without self-consistency. It hasn't been checked against measurements. A search with twice the effort, from another seed, found a lower form, by over 0.02 J/m², in 3 of 34 films with an ending or moved ions that keep their phase. The largest gain was 0.09 J/m², or 8% of their mean surface energy. The records give the forms so found, but a film with no such start may have missed as much."}], "members": [{"member": "bare", "note": "It has left its phase, as it was cut, and its middle fits the monoclinic (P2₁/c) crystal."}, {"member": "2 × (H2O taken up) on each face", "note": "It has left its phase, as it was cut, and its middle fits the monoclinic (P2₁/c) crystal."}, {"member": "4 × (H2O taken up) on each face", "note": "It has left its phase, as it was cut, and its middle fits the monoclinic (P2₁/c) crystal. Some of its molecules are on no cation, and its levels depend on how those are turned, so they aren't compared."}, {"member": "1 × (HF taken up) on each face", "note": "It has left its phase, as it was cut, and its middle fits the monoclinic (P2₁/c) crystal."}, {"member": "2 × (O replaced by 2 F) on each face", "note": "A film that we count as having left this phase is 0.50 J/m² lower in r²SCAN+rVV10. Its faces have over 11 μC/cm² of uncancelled charge. Any faces with which it leaves its phase are passed over, so its faces needn't be those that it has at other thicknesses. It may be partway to the tetragonal (P4₂/nmc) phase, whose crystal, turned and evenly strained, fits its middle better than its own does: the atoms are a root-mean-square 0.21 Å off, against 0.25.", "r²SCAN+rVV10": 29.0}, {"member": "2 × (O replaced by NH) on each face", "note": "A film that we count as having left this phase is 0.76 J/m² lower in r²SCAN+rVV10. Its faces have over 11 μC/cm² of uncancelled charge. Any faces with which it leaves its phase are passed over, so its faces needn't be those that it has at other thicknesses. It may be partway to the tetragonal (P4₂/nmc) phase, whose crystal, turned and evenly strained, fits its middle better than its own does: the atoms are a root-mean-square 0.22 Å off, against 0.28.", "r²SCAN+rVV10": 24.0}]}, {"quantity": "the film's energy over the compound's usual crystal, against free H2O at 0 K, in meV per cation", "methods_and_checks": ["Single points, in VASP unless another code is named, on r²SCAN+rVV10 structures that the learned potential PET-MAD searched, at 0 K with static nuclei. One-shot HSE06 is HSE06's energy and levels on r²SCAN+rVV10's orbitals, without self-consistency. r²SCAN+rVV10's adsorption energies of water, with no vibrations, against 10 heats measured on oxides' powders: 39% off on average (our mark is 25%), and 10 are too large in size; the changes between them are 59% off (mark 50%), and 26 of 33 go the right way. This missed our marks. r²SCAN+rVV10's adsorption energies of water and ammonia, with no vibrations, against 6 from thermal desorption off single faces of TiO2 and MgO: 24% off on average (our mark is 25%), and 5 are too large in size; the changes between them are 40% off (mark 50%), and 6 of 6 go the right way. This met our marks. r²SCAN+rVV10's surface energies with water, against 7 measured on powders: 62% off on average (our mark is 25%), and 0 are too large in size; the changes between them are 92% off (mark 50%), and 13 of 17 go the right way. This missed our marks. A search with twice the effort, from another seed, found a lower form, by over 0.02 J/m², in 3 of 34 films with an ending or moved ions that keep their phase. The largest gain was 0.09 J/m², or 8% of their mean surface energy. The records give the forms so found, but a film with no such start may have missed as much."], "members": [{"member": "2 × (H2O taken up) on each face", "note": "It has left its phase, as it was cut, and its middle fits the monoclinic (P2₁/c) crystal.", "r²SCAN+rVV10": 118.1, "r²SCAN": 82.5, "PBEsol": 68.9, "LDA": 52.5, "one-shot HSE06": 82.5}, {"member": "4 × (H2O taken up) on each face", "note": "It has left its phase, as it was cut, and its middle fits the monoclinic (P2₁/c) crystal. Some of its molecules are on no cation, and its levels depend on how those are turned, so they aren't compared.", "r²SCAN+rVV10": -66.8, "r²SCAN": -74.3, "PBEsol": -92.8, "LDA": -179.7, "one-shot HSE06": -40.7}], "agreement": {"margin": 3.0, "all methods": {"on_each_member's_sign": {"agree": 2, "disagree": 0}, "on_each_pair's_order": {"agree": 1, "disagree": 0}}, "r²SCAN against r²SCAN+rVV10": {"on_each_member's_sign": {"agree": 2, "disagree": 0}, "on_each_pair's_order": {"agree": 1, "disagree": 0}, "mean_difference": -21.5, "mean_absolute_difference_as_percent_of_the_mean_size": 23.3, "mean_absolute_difference_in_changes_between_members_as_percent_of_their_mean_size": 15.2}, "PBEsol against r²SCAN+rVV10": {"on_each_member's_sign": {"agree": 2, "disagree": 0}, "on_each_pair's_order": {"agree": 1, "disagree": 0}, "mean_difference": -37.6, "mean_absolute_difference_as_percent_of_the_mean_size": 40.7, "mean_absolute_difference_in_changes_between_members_as_percent_of_their_mean_size": 12.5}, "LDA against r²SCAN+rVV10": {"on_each_member's_sign": {"agree": 2, "disagree": 0}, "on_each_pair's_order": {"agree": 1, "disagree": 0}, "mean_difference": -89.2, "mean_absolute_difference_as_percent_of_the_mean_size": 96.5, "mean_absolute_difference_in_changes_between_members_as_percent_of_their_mean_size": 25.6}, "one-shot HSE06 against r²SCAN+rVV10": {"on_each_member's_sign": {"agree": 2, "disagree": 0}, "on_each_pair's_order": {"agree": 1, "disagree": 0}, "mean_difference": -4.75, "mean_absolute_difference_as_percent_of_the_mean_size": 33.4, "mean_absolute_difference_in_changes_between_members_as_percent_of_their_mean_size": 33.4}}}]}